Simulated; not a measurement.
{"formula": "Rb2BaNpO5", "space_group": "Immm", "property": "refractive index and optical absorption", "method": {"name": "r²SCAN by independent particles, moved to HSE06's gap, without excitons, local fields, phonons or spin–orbit coupling", "program": "dft", "known_error": "We have no test on magnets, and in our tests on 54 other crystals with direct gaps over 1.2 eV, it missed the refractive index measured below the gap by 3% on average."}, "notes": ["In a magnet one shift for all transitions is crude, and those within an ion's own shell, which colour many such crystals, are missing. With Np, spin–orbit coupling could lower the edge by anything from almost nothing to about 1.2 eV, and no value from this spectrum is corrected for that. If p, d or f levels of Np form a band edge, spin–orbit coupling mixes them, which can brighten a weak or forbidden transition, though not one that parity forbids, and can shrink the spread between polarisations. r²SCAN misplaces the f levels of Np, so the transitions from or to them are unreliable.", "Spin–orbit coupling, which is left out, splits a partly filled f shell, and may change the gap and this spectrum markedly.", "The onsets share the error of HSE06's gap. We have no test on such magnets, and in our tests on four magnetic dioxides of actinides HSE06 missed the measured gap by 0.3 eV on average.", "The remaining notes are on the crystal's structure and ground state.", "A partly filled 5f shell has several states in r²SCAN, and a calculation can end in one that is up to 0.1 eV per atom above the lowest, with another gap and another ranking of the magnetic orders.", "The ground state's moments on neptunium are the spins alone, without the orbital moments that spin–orbit coupling brings. The real moments on neptunium, and their order, may be quite different, or they may vanish.", "r²SCAN puts the filled 5f levels of neptunium too high and the empty ones too low, so the real gap may be much wider than r²SCAN's, as it was by 1.5 to 2 eV in our tests of three dioxides.", "With spin–orbit coupling a gap in r²SCAN is usually too narrow, so it needn't be nearer the real one than the gap without.", "r²SCAN can choose the wrong magnetic order, or give one to a crystal that really has none."], "values": {"refractive_index_at_long_wavelengths": 1.84, "electronic_permittivity": 3.4, "refractive_index_at_589_nm": 1.88, "refractive_index_at_589_nm_by_polarisation": {"along a": 1.86, "along b": 1.91, "along c": 1.86}, "birefringence_at_long_wavelengths": 0.055, "birefringence_at_589_nm": 0.057, "abbe_number": 35, "onset_of_direct_absorption_at_1_per_μm_eV": 4.93, "onset_above_band_gap_eV": 0.9, "onset_of_direct_absorption_at_10_per_μm_eV": 5.05, "direct_absorption_at_589_nm_per_μm": 0, "efficiency_of_an_ideal_solar_cell_0.5_μm_thick_by_direct_absorption_percent": 0.0}, "structure": {"cell": {"a": 4.269, "b": 6.084, "c": 13.389}, "sites": [["Rb", "4i", 0, 0, 0.2796], ["Ba", "2b", 0, 0.5, 0.5], ["Np", "2d", 0.5, 0, 0.5], ["O", "2c", 0.5, 0.5, 0], ["O", "8l", 0, 0.2598, 0.1045]], "relaxed_in": "r²SCAN", "starting_structure": "a calculated one from the Alexandria database"}, "ground_state": {"method": "r²SCAN", "program": "dft", "energy_above_hull_meV_per_atom": 2, "magnetic_order": "antiferromagnetic"}, "notes_on_the_results": {"notes": ["Every transition is moved up by 1.98 eV, which makes the least direct gap 4.03 eV, as in HSE06. That is also its band gap.", "The transition across r²SCAN's least direct gap is forbidden or nearly so: its Kane energy 2|p|²/m is under 0.01 eV. No transition at that point up to 3.0 eV higher has a mean Kane energy of 1 eV.", "Direct absorption that is under 1 per μm, but can still matter in a thick piece, begins at the least direct gap of 4.03 eV.", "Some polarisation reaches 1 per μm at 4.89 eV, and at 4.99 eV all of them do, a spread of 0.10 eV. By axis, it is first reached at 4.93 eV along a, 4.89 eV along b and 4.99 eV along c.", "Up to 11 eV, the mean ε₂, smoothed by 0.1 eV, has 5 peaks, of which the lowest in energy and the most prominent are 2.2 at 5.7 eV, 4.1 at 7.7 eV, 4.6 at 8.7 eV and 4.0 at 9.5 eV."]}, "run_times": {"this_property": ["HSE06 single point with band energies, 2 runs (18 atoms, 3×3×3 k-mesh, bands at 5 k-points, spin-polarised): 3.3 to 4.0 min each on 16 vCPUs (AMD EPYC).", "PBEsol+U single point, 2 runs (18 atoms, 8 k-points, spin-polarised): 18 to 24 s each on 4 vCPUs (Intel Xeon).", "PBEsol+U search for the lowest filling of the orbitals (18 atoms, 8 k-points, spin-polarised, light settings): 15 s on 4 vCPUs (Intel Xeon).", "r²SCAN single point with independent-particle optics, 2 runs (18 atoms, 120 k-points, spin-polarised): 51 s (1 k-point for the optics, 63 empty bands) and 12 min (102 empty bands, k·p interpolation between the k-points) on 16 vCPUs.", "Together these used 5.6 vCPU-hours."]}}